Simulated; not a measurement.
{"formula": "HoCuSi", "space_group": "P6_3/mmc", "property": "surface energy and work function", "of": {"face": "(1 0 -1 0)", "terminations": ["2 Ho, with CuSi at 1.18 Å beneath it as cut", "CuSi, with CuSi at 1.18 Å beneath it as cut"]}, "method": {"name": "r²SCAN on a slab", "program": "our DFT code", "known_error": "In our r²SCAN tests, work functions were 0.2 eV too low on average and up to 0.7 (37 faces of 16 crystals), and five elements' mean surface energies within 21% of measurement; compounds' are untested."}, "notes": ["The surface stress is rough: in our test on one face of a metal, it went from 0.8 to 1.9 N/m with the mesh and the thickness.", "The cut breaks 19.5 Ho–Cu (3.02 Å), 19.5 Ho–Si (3.02 Å) and 6.5 Cu–Si (2.36 Å) bonds per nm², for the two new faces together.", "The slab's two sides differ, so its energy and stress are their means, and any pair of numbers is in the order of the terminations.", "The slab is bare and stoichiometric. A learned potential (PET-OMat) chose its cut and starting positions, from which r²SCAN relaxed it, with its middle held. A reconstruction may have been missed, and no other thickness was tried.", "The remaining notes are on the crystal's structure and ground state.", "Ho is calculated as trivalent, with its 4f electrons held in the core, so their moment and levels are left out. Its PAW file is pslibrary's, regenerated with an added f projector that was set by agreement with VASP."], "caution": "The crystal's structure or ground state is in some doubt; see the notes after the results.", "structure": {"cell": {"a": 4.096, "c": 7.502}, "sites": [["Ho", "2a", 0, 0, 0], ["Cu", "2c", "1/3", "2/3", 0.25], ["Si", "2d", "1/3", "2/3", 0.75]], "relaxed_in": "r²SCAN", "starting_structure": "a measured one from the Crystallography Open Database", "slab": {"atoms": 24, "thickness_A": 14.2, "surface_cell": {"a": 4.1, "b": 7.5, "gamma": 90.0}}}, "values": {"mean_surface_energy_J_per_m2": 2.01, "work_function_eV": [2.73, 4.69], "mean_tensile_surface_stress_averaged_over_directions_N_per_m": 1.1, "outer_atoms_move_out_from_slab_middle_A": [{"Ho": -0.25}, {"Cu": -0.2, "Si": -0.14}]}, "ground_state": {"method": "r²SCAN", "program": "our DFT code", "energy_above_hull_meV_per_atom": 0, "magnetic_order_without_4f_moments": "none"}, "notes_on_the_results": {"notes": ["Relaxing forms new Cu–Si bonds of 2.40 Å in place of severed ones.", "Another cut of this face gives 1.99 J/m².", "The remaining notes are on the crystal's structure and ground state.", "Learned potentials relaxed some other structures of this formula and put them higher, and DFT didn't calculate them, so one may still be lower."]}, "run_times": {"this_property": ["The learned potential PET-OMat, first guess at the structure, which DFT may not use (6 atoms): 9 s on 4 vCPUs (AMD EPYC).", "The learned potential PET-OMat, screening and relaxations of candidate slabs, 3 runs (at most 112 atoms): from 29 s (1 face) to 5.0 min (13 faces) on 16 vCPUs (AMD EPYC), summing to 6.3 min.", "Our DFT code, r²SCAN relaxation in a fixed cell, 5 runs (cell with vacuum): from 19 s (12 atoms, 81 k-points, 6 steps) to 60 s (30 atoms, 36 k-points, 6 steps) on 16 vCPUs (AMD EPYC), summing to 3.1 min.", "Our DFT code, r²SCAN single point, 5 runs: from 24 s (12 atoms, 1,008 k-points) to 64 s (24 atoms, 112 k-points, cell with vacuum) on 16 vCPUs (AMD EPYC), summing to 4.0 min.", "Our DFT code, r²SCAN single point, 4 runs: from 12 s (6 atoms, 1,764 k-points) to 1.8 min (6 atoms, 2,184 k-points) on 4 vCPUs (AMD EPYC), summing to 4.3 min.", "Together these used 3.9 vCPU-hours.", "These runs were for 5 cuts of its faces together."]}}